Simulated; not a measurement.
{"title": "The residual resistivity of Co (hcp) with B between the sites, 6.2 for each 100 of all its sites", "composition, at.%": {"Co": 94.1, "B": 5.9}, "the perfect crystal": "Co (hcp), P6_3/mmc (194)", "series": ["The residual resistivity of Co (hcp) with B between the sites", "The residual resistivity of Co (hcp) with defects, about 6 for each 100 of all the crystal's sites", "The residual resistivity of conductors with B between the sites, about 6 for each 100 of all the crystal's sites"], "method": "The Kubo–Greenwood formula, summed by our own script on the levels and velocities of plane-wave PAW DFT in VASP 6.6.1, in PBEsol, r²SCAN and LDA, all on structures that PBEsol relaxed at 520 eV on 2×2×2 k-points. Each method has one self-consistent run on each cell, on 8 other inequivalent k-points, at 400 eV, with a Gaussian smearing of 0.1 eV and the PBE PAW datasets B and Co. The moments are collinear and began parallel, but were free to turn over, and no other magnetic order was tried. Each spin's resistivity is fitted alone, and the two are combined in parallel, as if no spin flipped. PBEsol comes first, since r²SCAN tends to overestimate metals' moments. A periodic cell conducts perfectly by itself, so each one's conductivity, as a mean over directions, was summed with an added scattering rate η of 0.1 to 0.5 eV (a Lorentzian's half width), and fitted to 1/(ρ + aη) + cη. The result is the cells' mean ρ, and the extrapolation is our own. The atoms are at rest, so it leaves out phonons, as well as grain boundaries, surfaces, spin–orbit coupling and localisation beyond the cell.", "structures found by": "Three supercells of different shapes each had 192 Co sites. In each, 12 B atoms were put at random, but at least 2.45 Å apart, on images of one place. That place is the lowest that the learned potential PET-MAD found for a lone one, by relaxing it from 4 holes and points between neighbours. Each cell was shaken and relaxed on PET-MAD, and PBEsol then relaxed its atoms and its cell. The disorder is frozen in, and wasn't annealed. We didn't calculate whether the crystal would hold so much, or would hold it in this form, so a real film may instead have other defects, clusters or a second phase.", "our tests": "We compared about 680 of our results with about 3 defects for each 100 sites, in PBEsol, with the dilute limit by another method and program, which they needn't match exactly. In hosts with ample carriers, about 530 defects with no spin gave a median of 0.99 times that limit, with four fifths between 0.78 and 1.22 times, and all between 0.3 and 2.5. Another 70 weak scatterers, whose limit is under 5 µΩ·cm, gave 0.8 to 2.3 times, and 34 that were run with spin 0.2 to 1.9. In semimetals and other hosts with few carriers, 46 gave 0.1 to 3.3 times. That leaves out the cases that we call unresolved and ten whose guests lay in another place, and no larger amount was compared. The functionals share these errors, so their spread is no bound on them.", "lab check": "This method narrowly passed its lab check on crystals. r²SCAN (or PBEsol, for three with moments) was off by a factor of 1.32 on average, where our limit for passing is 1.35, against the measured residual resistivities of 21 crystals with 2 to 26% of vacancies or solutes. It gave 0.6 to 1.3 times the measured value, but 3.5 times for one nitride whose perfect crystal is unstable. It put in the right order all ten pairs that differ only in amount, and whose measured values differ by over 20%. None had interstitials or exchanged atoms, and none was of NiAl, TiN, Ru, Mo, Rh or Ir.", "doubts": ["Its moments began parallel, and its electrons' spins never flip. Unaligned moments or spin–orbit coupling could raise the value. r²SCAN tends to overestimate metals' moments.", "Some of these results are doubtful; see the notes after them."], "results": {"PBEsol": {"the residual resistivity, in µΩ·cm": 25.2, "the same from each cell alone, µΩ·cm": [28.1, 26.9, 20.7], "the same from η of 0.2 to 0.6 eV, µΩ·cm": 28.3, "the same for each spin alone, along the starting moments and against them, as a mean over the cells with spin, µΩ·cm": [33, 100], "the same for the perfect crystal, which should give zero, µΩ·cm": 0.3, "the perfect crystal's for each spin alone, µΩ·cm": [0.3, 3.0], "states at the Fermi level, per eV and atom": 0.87, "the perfect crystal's states there": 0.84, "mean and largest size of an atom's moment, μB": [1.41, 1.68], "each cell's net moment and the sum of its atoms' moments' sizes, μB": [[285.2, 287.3], [285.7, 288.0], [284.9, 287.0]]}, "r²SCAN": {"the residual resistivity, in µΩ·cm": 34.7, "the same from each cell alone, µΩ·cm": [33.0, 38.8, 32.2], "the same from η of 0.2 to 0.6 eV, µΩ·cm": 36.5, "the same for each spin alone, along the starting moments and against them, as a mean over the cells with spin, µΩ·cm": [46, 140], "the same for the perfect crystal, which should give zero, µΩ·cm": 0.0, "the perfect crystal's for each spin alone, µΩ·cm": [0.0, 4.3], "states at the Fermi level, per eV and atom": 0.75, "the perfect crystal's states there": 0.76, "mean and largest size of an atom's moment, μB": [1.64, 1.9], "each cell's net moment and the sum of its atoms' moments' sizes, μB": [[331.2, 334.1], [332.1, 335.1], [329.2, 332.1]]}, "LDA": {"the residual resistivity, in µΩ·cm": 23.8, "the same from each cell alone, µΩ·cm": [23.9, 27.6, 19.9], "the same from η of 0.2 to 0.6 eV, µΩ·cm": 28.1, "the same for each spin alone, along the starting moments and against them, as a mean over the cells with spin, µΩ·cm": [31, 98], "the same for the perfect crystal, which should give zero, µΩ·cm": 0.6, "the perfect crystal's for each spin alone, µΩ·cm": [0.8, 2.5], "states at the Fermi level, per eV and atom": 0.9, "the perfect crystal's states there": 0.88, "mean and largest size of an atom's moment, μB": [1.34, 1.61], "each cell's net moment and the sum of its atoms' moments' sizes, μB": [[272.6, 274.3], [272.3, 274.1], [272.2, 273.9]]}}, "the methods' range, as % of their mean": 39, "the resistivity over the number of defects for each 100 of all the sites, µΩ·cm": {"PBEsol": 4.0, "r²SCAN": 5.6, "LDA": 3.8}, "each element's rough share of the states at the Fermi level within the atoms' spheres, in PBEsol, %": {"Co": 100, "B": 0}, "the relaxed cells, in PBEsol": {"density, g/cm³": 9.18, "the perfect crystal's density, g/cm³": 9.47, "swelling over the perfect crystal with as many sites, % by volume (unsure by 0.5 points or more)": 4.3, "a guest's mean number of host atoms within 1.25 times its distance from the second nearest": {"Co": 6.5}, "the largest principal strain of any cell against the perfect crystal, at equal volumes, % (unsure by up to 2 points)": 1.2, "rms move of the atoms from their sites, Å": 0.19, "shortest and typical distance from an atom of the first element to the nearest of the second, Å": {"B–B": [1.79, 2.56], "B–Co": [1.83, 1.89], "Co–Co": [2.17, 2.37]}}, "the first cell": {"vectors, Å": [[11.099, 2.228, 4.007], [4.996, -0.016, -12.188], [-2.399, 12.906, 0.058]], "atoms, Å": [["B", 12.22, 8.39, -6.19], ["B", 10.3, 8.42, -6.11], ["B", 13.26, 6.67, -6.15], ["B", 11.26, 6.75, -6.17], ["B", 4.75, 6.45, -5.61], ["B", 2.92, 4.17, -1.78], ["B", 7.85, 8.31, -10.12], ["B", 0.3, 8.41, -1.87], ["B", 7.48, 12.96, -4.03], ["B", 3.03, 8.7, -4.16], ["B", 7.52, 12.95, -10.16], ["B", 4.58, 4.66, -2.25], ["Co", 4.98, 1.39, -11.17], ["Co", 6.19, 0.68, -9.14], ["Co", 1.28, 3.54, -2.99], ["Co", 2.34, 2.65, -0.87], ["Co", 6.19, 3.53, -11.13], ["Co", 7.45, 2.84, -9.18], ["Co", 5.03, 5.64, -11.06], ["Co", 6.23, 4.91, -9.14], ["Co", 3.75, 7.9, -11.07], ["Co", 4.96, 7.13, -9.09], ["Co", 3.73, 3.49, -7.14], ["Co", 5.02, 2.8, -5.17], ["Co", 3.7, 3.27, -3.29], ["Co", 4.85, 2.97, -1.08], ["Co", 3.66, 3.68, 0.97], ["Co", 9.91, 2.9, -9.2], ["Co", 2.63, 5.71, -6.98], ["Co", 3.76, 4.82, -5.1], ["Co", 2.65, 5.68, -3.05], ["Co", 3.7, 5.61, -0.76], ["Co", 2.43, 5.83, 1.17], ["Co", 8.67, 4.98, -9.14], ["Co", 1.44, 7.85, -3.26], ["Co", 2.08, 7.25, -1.08], ["Co", 6.19, 7.88, -11.12], ["Co", 7.28, 7.0, -8.88], ["Co", 0.1, 10.05, -3.01], ["Co", 1.38, 9.55, -0.82], ["Co", 5.02, 10.04, -11.08], ["Co", 6.32, 9.27, -9.09], ["Co", 3.8, 12.16, -11.13], ["Co", 5.04, 11.47, -9.12], ["Co", 6.21, 3.5, -7.16], ["Co", 7.44, 2.9, -5.1], ["Co", 6.16, 3.64, -3.12], ["Co", 7.39, 2.93, -1.08], ["Co", 6.17, 3.63, 0.93], ["Co", 12.38, 2.93, -9.2], ["Co", 5.02, 5.57, -7.25], ["Co", 6.24, 4.95, -5.19], ["Co", 5.19, 6.04, -3.43], ["Co", 6.21, 5.08, -1.1], ["Co", 5.06, 5.78, 1.02], ["Co", 11.09, 5.03, -9.25], ["Co", 3.82, 7.89, -7.06], ["Co", 4.86, 8.03, -4.7], ["Co", 3.79, 7.8, -2.63], ["Co", 5.33, 7.24, -1.08], ["Co", 3.79, 7.78, 0.52], ["Co", 9.64, 7.2, -9.43], ["Co", 2.51, 10.06, -7.21], ["Co", 3.85, 9.91, -5.4], ["Co", 2.53, 10.15, -2.96], ["Co", 3.81, 9.48, -1.02], ["Co", 2.6, 10.06, 1.09], ["Co", 8.85, 9.45, -8.97], ["Co", 1.33, 12.18, -7.06], ["Co", 2.5, 11.63, -4.99], ["Co", 1.28, 12.2, -3.0], ["Co", 2.57, 11.56, -0.99], ["Co", 1.22, 12.13, 0.96], ["Co", 7.51, 11.42, -9.04], ["Co", 2.42, 1.34, -3.03], ["Co", 3.69, 0.72, -1.05], ["Co", 7.44, 1.37, -11.12], ["Co", 6.21, 13.67, -9.0], ["Co", 8.67, 3.57, -7.13], ["Co", 9.92, 2.93, -5.1], ["Co", 8.65, 3.63, -3.06], ["Co", 9.89, 2.93, -1.02], ["Co", 8.63, 3.6, 0.96], ["Co", 9.85, 2.9, 3.0], ["Co", 7.47, 5.67, -7.03], ["Co", 8.68, 5.01, -5.08], ["Co", 7.52, 5.79, -3.05], ["Co", 8.68, 5.04, -1.04], ["Co", 7.45, 5.75, 0.92], ["Co", 8.66, 5.01, 2.92], ["Co", 6.16, 7.86, -6.94], ["Co", 7.34, 7.2, -5.01], ["Co", 6.39, 8.08, -2.96], ["Co", 7.6, 7.21, -1.01], ["Co", 6.26, 7.98, 0.96], ["Co", 7.5, 7.15, 2.79], ["Co", 5.14, 10.08, -7.21], ["Co", 6.41, 9.54, -5.08], ["Co", 5.0, 10.06, -3.1], ["Co", 6.29, 9.44, -1.03], ["Co", 4.99, 10.07, 0.99], ["Co", 11.23, 9.49, -9.34], ["Co", 3.82, 12.15, -7.04], ["Co", 5.16, 11.67, -4.99], ["Co", 3.79, 12.22, -3.0], ["Co", 5.04, 11.52, -0.99], ["Co", 3.86, 12.21, 0.94], ["Co", 10.01, 11.54, -9.14], ["Co", 4.96, 1.37, -7.13], ["Co", 6.21, 0.75, -5.1], ["Co", 4.98, 1.38, -3.07], ["Co", 3.78, 13.72, -1.01], ["Co", 4.91, 1.61, 0.88], ["Co", 8.84, 13.72, -9.05], ["Co", 11.12, 3.58, -7.15], ["Co", 12.38, 2.92, -5.12], ["Co", 11.13, 3.63, -3.07], ["Co", 12.34, 2.89, -1.06], ["Co", 11.1, 3.61, 1.0], ["Co", 1.19, 0.63, -1.01], ["Co", 9.87, 5.72, -7.19], ["Co", 11.14, 5.03, -5.08], ["Co", 9.94, 5.74, -2.96], ["Co", 11.14, 5.03, -0.98], ["Co", 9.92, 5.76, 0.98], ["Co", -0.02, 2.8, -0.99], ["Co", 8.64, 7.86, -7.07], ["Co", 9.77, 7.08, -4.86], ["Co", 8.73, 7.98, -2.98], ["Co", 9.99, 7.19, -0.96], ["Co", 8.75, 7.97, 0.96], ["Co", 9.92, 7.11, 2.94], ["Co", 7.54, 10.04, -7.09], ["Co", 8.78, 9.34, -5.02], ["Co", 7.54, 10.16, -3.03], ["Co", 8.75, 9.4, -1.02], ["Co", 7.49, 10.13, 0.95], ["Co", 8.6, 9.43, 2.92], ["Co", 6.29, 12.21, -7.09], ["Co", 7.62, 11.49, -5.19], ["Co", 6.19, 12.21, -2.88], ["Co", 7.52, 11.56, -0.97], ["Co", 6.26, 12.24, 1.03], ["Co", 7.47, 11.56, 3.04], ["Co", 7.4, 1.43, -7.14], ["Co", 6.23, 13.79, -5.17], ["Co", 7.41, 1.49, -3.08], ["Co", 6.24, 13.7, -0.96], ["Co", 7.41, 1.5, 0.97], ["Co", 6.24, 13.69, 3.05], ["Co", 13.62, 3.6, -7.17], ["Co", 3.73, 0.68, -9.16], ["Co", 13.59, 3.6, -3.1], ["Co", 3.7, 0.74, -5.08], ["Co", 12.34, 5.6, -7.41], ["Co", 13.58, 5.02, -5.09], ["Co", 12.36, 5.71, -2.94], ["Co", 2.45, 2.76, -5.12], ["Co", 11.11, 7.87, -7.78], ["Co", 12.33, 7.24, -4.59], ["Co", 11.13, 7.98, -2.85], ["Co", 1.33, 4.96, -4.99], ["Co", 11.23, 7.95, 1.04], ["Co", 1.28, 4.96, -0.91], ["Co", 10.03, 10.15, -7.07], ["Co", 11.23, 9.52, -4.85], ["Co", 9.96, 10.15, -2.98], ["Co", 11.21, 9.39, -1.02], ["Co", 9.94, 10.08, 0.97], ["Co", -0.2, 6.95, -0.76], ["Co", 8.8, 12.24, -7.12], ["Co", 10.01, 11.56, -5.07], ["Co", 8.83, 12.24, -2.92], ["Co", 10.0, 11.55, -0.98], ["Co", 8.73, 12.25, 1.04], ["Co", -1.18, 9.31, -0.91], ["Co", 9.92, 1.49, -7.16], ["Co", 8.83, 13.73, -5.15], ["Co", 9.89, 1.58, -2.97], ["Co", 8.73, 13.69, -0.98], ["Co", 7.47, 14.38, 1.04], ["Co", 8.69, 13.67, 3.05], ["Co", 14.82, 5.76, -7.18], ["Co", 4.96, 2.8, -9.15], ["Co", 13.75, 8.03, -7.41], ["Co", 3.74, 4.98, -9.12], ["Co", 12.43, 10.13, -7.18], ["Co", 2.55, 7.14, -9.08], ["Co", 12.49, 10.11, -2.98], ["Co", 2.65, 7.01, -5.1], ["Co", 11.23, 12.27, -7.12], ["Co", 12.45, 11.53, -5.12], ["Co", 11.22, 12.25, -3.06], ["Co", 1.38, 9.39, -5.11], ["Co", 10.02, 14.41, -7.1], ["Co", 11.24, 13.68, -5.07], ["Co", 9.98, 14.4, -3.04], ["Co", 0.08, 11.47, -5.03], ["Co", 9.93, 14.37, 1.01], ["Co", 0.03, 11.48, -0.99], ["Co", 13.67, 12.25, -7.11], ["Co", 3.82, 9.29, -9.09], ["Co", 12.45, 14.39, -7.11], ["Co", 2.6, 11.47, -9.11]]}, "notes_on_the_results": {"doubts": ["The methods differ by over 30%.", "In the relaxation up to 8 of a cell's atoms on sites moved by over 0.6 Å, so many of its defects may have changed their form, and the name says only how they began.", "A relaxation stopped early, with forces of up to 0.17 eV/Å and pressures of up to 0.0 GPa."]}, "run_times": ["relaxations with the learned potential PET-MAD, and not DFT, 5 runs (57 to 204 atoms): 35 to 109 s each on 4 vCPUs (AMD EPYC, Intel Xeon).", "PBEsol test for moments, in VASP, 4 runs (192 to 204 atoms): 2,437 to 4,515 s each on 32 vCPUs (AMD EPYC).", "PBEsol relaxation, in VASP, 10 runs (192 to 204 atoms): 1,416 to 24,477 s each on 32 vCPUs (AMD EPYC).", "r²SCAN single point with optical matrix elements, in VASP, 6 runs (192 to 204 atoms): 5,878 to 18,063 s each on 32 vCPUs (AMD EPYC, Intel Xeon).", "PBEsol single point with optical matrix elements, in VASP, 6 runs (192 to 204 atoms): 4,151 to 16,821 s each on 32 vCPUs (AMD EPYC, Intel Xeon).", "LDA single point with optical matrix elements, in VASP, 6 runs (192 to 204 atoms): 5,958 to 14,039 s each on 32 vCPUs (AMD EPYC, Intel Xeon)."]}